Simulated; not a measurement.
{"material": "amorphous Ga₀.₉Ta₀.₁O₁.₆ on Ge", "family": "amorphous insulators on silicon, germanium and other cubic channels", "design": {"channel": "Ge", "host": "Ga", "guest": "Ta", "share": 0.1, "nitrogen": 0}, "what": "one periodic stack of amorphous Ga₀.₉Ta₀.₁O₁.₆ and Ge(001), with two interfaces", "formula": "Ga50Ta6Ge88O106", "method": "A stack is periodic, with two abrupt interfaces on Ge(001), and has no native oxide, interlayer, hydrogen or fixed charge. The insulator has just enough extra anions to take the electrons of the faces' cut bonds. The insulator was melted and quenched between the faces by the learned potential PET-MAD, with every mass set to 25 u, under restraints that keep the channel whole, its back bonds free of anions, the anions apart and the film unpolarised. Then r²SCAN relaxed it for up to about eight steps at one k-point, with the channel's inner planes held, and lined up the two sides by the potentials at their atoms. The insulator's edges are medians over 6 cells of the glass alone, which PET-MAD quenched and r²SCAN relaxed. They are from PBE0 with 1/ε∞ of exact exchange, in one snapshot of PET-MAD's zero-point and 300 K vibrations. The channel's edges are HSE06's at r²SCAN's lattice, with the valence edge raised as spin–orbit coupling raises r²SCAN's. The code is our DFT code, but for the channel's lattice and spin–orbit shift and the glass's ε∞, which are VASP's.", "check_against_measurements": {"summary": "This method failed its check, against internal photoemission from one group on 12 channels and photoemission from seven groups on silicon. Between channels, a change in the insulator's conduction edge over the channel's valence edge was 0.68 eV off (root mean square), where 0.5 was allowed and predicting no change gives 0.70. A change of insulator was 0.69 eV off for electrons, against 0.64, and 0.87 for holes, against 0.92. Without silica, both were about twice as far off as predicting no change. Against internal photoemission, the conduction edges of insulators other than silica lay 0.5 eV too low on silicon, on average, and 0.5 eV too high on germanium. Barriers for holes were 0.7 eV too high on average, and Al₂O₃'s and HfO₂'s on silicon 0.9 to 2.3 eV too high. Nine of the alloy channels weren't compared, SiGe among them. The channel's gap, which the barrier for electrons subtracts, is unchecked, as are the density, the permittivity and the bonds.", "properties": {}}, "caveats": ["The potential feels no long-range field, and it sets where the ions near the interface end up, and so the interface's dipole. Melting eight pairs again in r²SCAN moved their mean barriers by up to 0.7 eV, and the standard errors leave that out.", "A stack has a gap if r²SCAN gives it over 0.3 eV at its one k-point. The others are averaged in, and the mean is unsound if they are the majority.", "By our own rule, a cell is partly crystallised if its cations' strongest Bragg peak is over half a perfect crystal's. Glassy ones have 0.15 to 0.4 of it, and some lie between.", "The hybrid's gaps of these glasses can miss those of real films by about 2 eV either way. Silica's is 9.9 eV against a measured 8.9 (Afanas'ev and Stesmans, 2000)."], "this_stack": {"electron_barrier_ev": 1.036, "hole_barrier_ev": 3.345, "r2scan_gap_at_one_k_point_ev": 0.901}, "mean_of_all_stacks": {"electron_barrier_ev": 0.684, "hole_barrier_ev": 3.696, "percent_with_a_gap": 100.0}, "partly_crystallised": false, "strongest_bragg_peak_of_the_cations": 0.15, "mean_atom_of_the_channel_faces": {"bonds_to_insulator_anions": 2.0, "bonds_to_insulator_cations": 0.0, "bonds_along_the_face": 0.0, "share_with_under_four_bonds": 0.0}, "largest_force_left_ev_angstrom": 0.085, "quench_ps": 15.0, "structure_from_learned_potential": {"lattice_angstrom": [[11.361, 0.0, 0.0], [0.0, 11.361, 0.0], [0.0, 0.0, 32.608]], "sites_fractional": [["Ge", 0.9815, 0.983, 0.4288], ["Ge", 0.2675, 0.2729, 0.4383], ["Ge", 0.018, 0.5235, 0.4346], ["Ge", 0.2277, 0.7345, 0.44], ["Ge", 0.5335, 0.0266, 0.4417], ["Ge", 0.7372, 0.2318, 0.4276], ["Ge", 0.4685, 0.4886, 0.4359], ["Ge", 0.7719, 0.7689, 0.4393], ["Ge", 0.1262, 0.3749, 0.3932], ["Ge", 0.3793, 0.1261, 0.3974], ["Ge", 0.1272, 0.8694, 0.3914], ["Ge", 0.3659, 0.6293, 0.3928], ["Ge", 0.6181, 0.3813, 0.3935], ["Ge", 0.8701, 0.1196, 0.3859], ["Ge", 0.6266, 0.8769, 0.396], ["Ge", 0.8755, 0.6311, 0.3924], ["Ge", 0.0019, 0.2511, 0.3489], ["Ge", 0.2537, 0.0019, 0.3512], ["Ge", 0.0008, 0.7504, 0.3476], ["Ge", 0.2471, 0.5014, 0.3486], ["Ge", 0.4988, 0.2499, 0.35], ["Ge", 0.7443, 0.9923, 0.3469], ["Ge", 0.5002, 0.7511, 0.3514], ["Ge", 0.7493, 0.5017, 0.3503], ["Ge", 0.125, 0.125, 0.3049], ["Ge", 0.375, 0.375, 0.3049], ["Ge", 0.125, 0.625, 0.3049], ["Ge", 0.375, 0.875, 0.3049], ["Ge", 0.625, 0.125, 0.3049], ["Ge", 0.875, 0.375, 0.3049], ["Ge", 0.625, 0.625, 0.3049], ["Ge", 0.875, 0.875, 0.3049], ["Ge", 0.0, 0.0, 0.2613], ["Ge", 0.25, 0.25, 0.2613], ["Ge", 0.0, 0.5, 0.2613], ["Ge", 0.25, 0.75, 0.2613], ["Ge", 0.5, 0.0, 0.2613], ["Ge", 0.75, 0.25, 0.2613], ["Ge", 0.5, 0.5, 0.2613], ["Ge", 0.75, 0.75, 0.2613], ["Ge", 0.125, 0.375, 0.2178], ["Ge", 0.375, 0.125, 0.2178], ["Ge", 0.125, 0.875, 0.2178], ["Ge", 0.375, 0.625, 0.2178], ["Ge", 0.625, 0.375, 0.2178], ["Ge", 0.875, 0.125, 0.2178], ["Ge", 0.625, 0.875, 0.2178], ["Ge", 0.875, 0.625, 0.2178], ["Ge", 0.0, 0.25, 0.1742], ["Ge", 0.25, 0.0, 0.1742], ["Ge", 0.0, 0.75, 0.1742], ["Ge", 0.25, 0.5, 0.1742], ["Ge", 0.5, 0.25, 0.1742], ["Ge", 0.75, 0.0, 0.1742], ["Ge", 0.5, 0.75, 0.1742], ["Ge", 0.75, 0.5, 0.1742], ["Ge", 0.125, 0.125, 0.1307], ["Ge", 0.375, 0.375, 0.1307], ["Ge", 0.125, 0.625, 0.1307], ["Ge", 0.375, 0.875, 0.1307], ["Ge", 0.625, 0.125, 0.1307], ["Ge", 0.875, 0.375, 0.1307], ["Ge", 0.625, 0.625, 0.1307], ["Ge", 0.875, 0.875, 0.1307], ["Ge", 0.9965, 0.0059, 0.0854], ["Ge", 0.2535, 0.2481, 0.0901], ["Ge", 0.0035, 0.5001, 0.0843], ["Ge", 0.2513, 0.7493, 0.0841], ["Ge", 0.5062, 0.9937, 0.087], ["Ge", 0.7583, 0.2454, 0.0841], ["Ge", 0.504, 0.5, 0.0862], ["Ge", 0.7594, 0.7433, 0.0862], ["Ge", 0.1396, 0.372, 0.0448], ["Ge", 0.3741, 0.1205, 0.0494], ["Ge", 0.1238, 0.8833, 0.0436], ["Ge", 0.3904, 0.6312, 0.0399], ["Ge", 0.6354, 0.3762, 0.0437], ["Ge", 0.8841, 0.1288, 0.0343], ["Ge", 0.6419, 0.8754, 0.0439], ["Ge", 0.8825, 0.6234, 0.038], ["Ge", 0.049, 0.2381, 0.9952], ["Ge", 0.2428, 0.0194, 0.0022], ["Ge", 0.995, 0.7744, 0.9973], ["Ge", 0.2979, 0.4655, 0.0023], ["Ge", 0.5013, 0.2435, 0.0095], ["Ge", 0.7694, 0.9772, 0.9919], ["Ge", 0.5464, 0.7346, 0.9984], ["Ge", 0.7409, 0.5072, 0.9948], ["O", 0.7399, 0.0564, 0.6188], ["O", 0.0019, 0.9633, 0.6287], ["O", 0.4895, 0.7732, 0.6351], ["Ga", 0.7396, 0.4822, 0.5742], ["O", 0.8485, 0.2809, 0.4605], ["O", 0.3413, 0.96, 0.9676], ["O", 0.9831, 0.1016, 0.7472], ["Ga", 0.0237, 0.5563, 0.6762], ["O", 0.7173, 0.1, 0.7409], ["Ga", 0.554, 0.1149, 0.9222], ["O", 0.1569, 0.5094, 0.649], ["O", 0.5083, 0.585, 0.4749], ["O", 0.62, 0.6136, 0.5641], ["Ta", 0.9987, 0.2772, 0.6642], ["Ga", 0.0872, 0.4301, 0.7652], ["Ga", 0.3249, 0.7475, 0.8408], ["O", 0.1666, 0.7063, 0.8532], ["O", 0.0345, 0.3336, 0.9532], ["Ga", 0.2539, 0.9911, 0.6839], ["O", 0.5134, 0.9668, 0.4907], ["O", 0.6957, 0.8284, 0.8752], ["Ga", 0.0606, 0.7719, 0.8155], ["O", 0.4245, 0.4336, 0.8624], ["Ga", 0.4917, 0.8239, 0.6897], ["Ga", 0.6129, 0.7416, 0.5983], ["Ta", 0.4376, 0.9663, 0.5439], ["O", 0.1123, 0.2723, 0.7982], ["Ta", 0.1928, 0.2304, 0.8466], ["Ga", 0.6298, 0.008, 0.7764], ["O", 0.3091, 0.0449, 0.5226], ["O", 0.3418, 0.5904, 0.6089], ["O", 0.6374, 0.6169, 0.9811], ["O", 0.0614, 0.3248, 0.7202], ["O", 0.6676, 0.4115, 0.8421], ["Ga", 0.3561, 0.4117, 0.7515], ["O", 0.8706, 0.9845, 0.5481], ["O", 0.707, 0.4599, 0.5161], ["Ta", 0.7225, 0.0487, 0.6814], ["Ga", 0.6333, 0.6045, 0.5077], ["Ga", 0.9891, 0.0599, 0.5841], ["O", 0.2761, 0.4825, 0.9469], ["O", 0.9456, 0.4655, 0.796], ["Ga", 0.9963, 0.0084, 0.6953], ["Ga", 0.8422, 0.3858, 0.5004], ["O", 0.293, 0.2599, 0.7446], ["O", 0.9116, 0.7157, 0.8051], ["Ta", 0.4095, 0.3765, 0.9165], ["O", 0.3736, 0.378, 0.4566], ["Ga", 0.1845, 0.5619, 0.5957], ["Ga", 0.4039, 0.1447, 0.7347], ["O", 0.2599, 0.7952, 0.4874], ["O", 0.7145, 0.9856, 0.9416], ["O", 0.1485, 0.1263, 0.978], ["Ga", 0.0958, 0.8333, 0.6361], ["O", 0.342, 0.9076, 0.824], ["Ga", 0.3324, 0.7629, 0.6164], ["O", 0.4185, 0.2188, 0.9126], ["O", 0.0778, 0.9354, 0.8191], ["O", 0.4029, 0.4604, 0.6986], ["Ga", 0.4507, 0.0384, 0.8338], ["O", 0.9489, 0.5068, 0.4845], ["O", 0.1115, 0.8809, 0.6961], ["Ga", 0.3128, 0.5379, 0.6636], ["Ga", 0.2245, 0.7714, 0.721], ["O", 0.8615, 0.3748, 0.8778], ["O", 0.762, 0.8136, 0.6084], ["O", 0.07, 0.1709, 0.5518], ["Ga", 0.6642, 0.7242, 0.7596], ["O", 0.0975, 0.7217, 0.9622], ["Ga", 0.8187, 0.8904, 0.9086], ["Ga", 0.1583, 0.095, 0.5121], ["Ga", 0.7017, 0.3634, 0.899], ["O", 0.1836, 0.2244, 0.4786], ["O", 0.5987, 0.9459, 0.6893], ["O", 0.4258, 0.3101, 0.6324], ["O", 0.5365, 0.8122, 0.953], ["O", 0.8677, 0.5953, 0.573], ["O", 0.6919, 0.3661, 0.6072], ["O", 0.9303, 0.4295, 0.6625], ["O", 0.027, 0.7434, 0.5214], ["O", 0.3925, 0.7765, 0.8917], ["O", 0.6764, 0.6297, 0.8062], ["Ga", 0.5206, 0.3482, 0.6741], ["O", 0.8479, 0.193, 0.6809], ["Ga", 0.5579, 0.7638, 0.9007], ["O", 0.3556, 0.8737, 0.7145], ["O", 0.9874, 0.6996, 0.6494], ["O", 0.2513, 0.9009, 0.6345], ["O", 0.048, 0.5562, 0.9073], ["O", 0.3989, 0.3477, 0.9845], ["O", 0.6238, 0.0634, 0.8302], ["Ga", 0.3337, 0.9179, 0.9139], ["O", 0.5048, 0.4415, 0.7785], ["O", 0.2324, 0.4898, 0.7726], ["O", 0.1095, 0.1251, 0.6819], ["Ga", 0.7384, 0.9464, 0.5778], ["O", 0.4721, 0.0463, 0.7732], ["O", 0.7743, 0.3365, 0.7637], ["O", 0.4234, 0.6479, 0.8143], ["O", 0.8478, 0.9484, 0.6917], ["O", 0.2296, 0.0455, 0.7466], ["O", 0.9189, 0.205, 0.6096], ["O", 0.8833, 0.8772, 0.4569], ["O", 0.0347, 0.578, 0.7317], ["O", 0.9653, 0.825, 0.8872], ["O", 0.5652, 0.4035, 0.9281], ["Ta", 0.5336, 0.5343, 0.8333], ["O", 0.0996, 0.4871, 0.5571], ["Ga", 0.903, 0.5964, 0.7648], ["O", 0.8909, 0.3694, 0.5523], ["O", 0.8164, 0.6394, 0.8902], ["Ga", 0.9678, 0.897, 0.5131], ["Ga", 0.7557, 0.2289, 0.622], ["Ga", 0.8234, 0.3686, 0.8208], ["Ga", 0.1887, 0.8087, 0.5386], ["Ga", 0.8523, 0.6871, 0.6197], ["O", 0.8818, 0.8666, 0.9715], ["O", 0.2724, 0.6894, 0.6775], ["Ga", 0.0964, 0.739, 0.9061], ["O", 0.7347, 0.7162, 0.4875], ["O", 0.5958, 0.8808, 0.562], ["O", 0.3267, 0.15, 0.8322], ["O", 0.3527, 0.8284, 0.5614], ["O", 0.7143, 0.6162, 0.6379], ["Ga", 0.7613, 0.1155, 0.857], ["O", 0.133, 0.6146, 0.4524], ["O", 0.4671, 0.0673, 0.5876], ["Ga", 0.677, 0.5866, 0.6898], ["O", 0.6786, 0.1991, 0.897], ["O", 0.041, 0.0159, 0.4776], ["O", 0.2197, 0.3508, 0.8858], ["Ga", 0.131, 0.431, 0.9246], ["O", 0.5189, 0.2597, 0.7255], ["O", 0.381, 0.0929, 0.6796], ["O", 0.6175, 0.1891, 0.6578], ["O", 0.1608, 0.729, 0.5912], ["O", 0.5715, 0.615, 0.881], ["Ga", 0.0426, 0.9756, 0.874], ["O", 0.7829, 0.6378, 0.7306], ["O", 0.5681, 0.6964, 0.7145], ["Ga", 0.7741, 0.7093, 0.8438], ["O", 0.1079, 0.3053, 0.6227], ["Ga", 0.8482, 0.1824, 0.7607], ["O", 0.1029, 0.9475, 0.5463], ["Ga", 0.9867, 0.5895, 0.5335], ["Ga", 0.1358, 0.1864, 0.7426], ["Ga", 0.0299, 0.3185, 0.5731], ["O", 0.1842, 0.7825, 0.7745], ["Ga", 0.2201, 0.9442, 0.7894], ["O", 0.1736, 0.9007, 0.9031], ["Ga", 0.6222, 0.3609, 0.7503], ["O", 0.5764, 0.1485, 0.9766], ["O", 0.6415, 0.4345, 0.6984], ["Ga", 0.4622, 0.1559, 0.6336], ["O", 0.8758, 0.021, 0.8792], ["O", 0.7943, 0.4477, 0.9481], ["Ga", 0.8932, 0.5129, 0.9058], ["O", 0.6881, 0.8635, 0.7809], ["O", 0.8442, 0.2004, 0.8185], ["O", 0.4676, 0.003, 0.8914], ["O", 0.1007, 0.1284, 0.8742], ["O", 0.642, 0.1345, 0.4547]]}, "structure_after_r2scan": {"lattice_angstrom": [[11.361, 0.0, 0.0], [0.0, 11.361, 0.0], [0.0, 0.0, 32.608]], "sites_fractional": [["Ge", 0.9718, 0.984, 0.4275], ["Ge", 0.2607, 0.2735, 0.4371], ["Ge", 0.0103, 0.5245, 0.4329], ["Ge", 0.2169, 0.7334, 0.4386], ["Ge", 0.5245, 0.0273, 0.4399], ["Ge", 0.7288, 0.2296, 0.4264], ["Ge", 0.4607, 0.4873, 0.4347], ["Ge", 0.7635, 0.7682, 0.4378], ["Ge", 0.1197, 0.3749, 0.3932], ["Ge", 0.3729, 0.1277, 0.3968], ["Ge", 0.1199, 0.8715, 0.3912], ["Ge", 0.3597, 0.6289, 0.3925], ["Ge", 0.6134, 0.3821, 0.3935], ["Ge", 0.8637, 0.121, 0.3849], ["Ge", 0.6193, 0.8767, 0.3957], ["Ge", 0.87, 0.6323, 0.3914], ["Ge", 0.9999, 0.2497, 0.348], ["Ge", 0.2514, 0.0007, 0.3503], ["Ge", 0.9983, 0.7493, 0.3468], ["Ge", 0.2432, 0.4996, 0.3481], ["Ge", 0.4969, 0.2487, 0.3494], ["Ge", 0.7412, 0.9895, 0.3463], ["Ge", 0.4966, 0.7484, 0.3503], ["Ge", 0.7465, 0.4994, 0.3494], ["Ge", 0.125, 0.125, 0.3049], ["Ge", 0.375, 0.375, 0.3049], ["Ge", 0.125, 0.625, 0.3049], ["Ge", 0.375, 0.875, 0.3049], ["Ge", 0.625, 0.125, 0.3049], ["Ge", 0.875, 0.375, 0.3049], ["Ge", 0.625, 0.625, 0.3049], ["Ge", 0.875, 0.875, 0.3049], ["Ge", 0.0, 0.0, 0.2613], ["Ge", 0.25, 0.25, 0.2613], ["Ge", 0.0, 0.5, 0.2613], ["Ge", 0.25, 0.75, 0.2613], ["Ge", 0.5, 0.0, 0.2613], ["Ge", 0.75, 0.25, 0.2613], ["Ge", 0.5, 0.5, 0.2613], ["Ge", 0.75, 0.75, 0.2613], ["Ge", 0.125, 0.375, 0.2178], ["Ge", 0.375, 0.125, 0.2178], ["Ge", 0.125, 0.875, 0.2178], ["Ge", 0.375, 0.625, 0.2178], ["Ge", 0.625, 0.375, 0.2178], ["Ge", 0.875, 0.125, 0.2178], ["Ge", 0.625, 0.875, 0.2178], ["Ge", 0.875, 0.625, 0.2178], ["Ge", 0.0, 0.25, 0.1742], ["Ge", 0.25, 0.0, 0.1742], ["Ge", 0.0, 0.75, 0.1742], ["Ge", 0.25, 0.5, 0.1742], ["Ge", 0.5, 0.25, 0.1742], ["Ge", 0.75, 0.0, 0.1742], ["Ge", 0.5, 0.75, 0.1742], ["Ge", 0.75, 0.5, 0.1742], ["Ge", 0.125, 0.125, 0.1307], ["Ge", 0.375, 0.375, 0.1307], ["Ge", 0.125, 0.625, 0.1307], ["Ge", 0.375, 0.875, 0.1307], ["Ge", 0.625, 0.125, 0.1307], ["Ge", 0.875, 0.375, 0.1307], ["Ge", 0.625, 0.625, 0.1307], ["Ge", 0.875, 0.875, 0.1307], ["Ge", 0.9965, 0.0055, 0.0862], ["Ge", 0.2522, 0.2488, 0.0905], ["Ge", 0.0009, 0.4999, 0.0859], ["Ge", 0.2522, 0.7495, 0.0856], ["Ge", 0.5042, 0.9955, 0.0874], ["Ge", 0.7552, 0.2467, 0.0847], ["Ge", 0.5016, 0.5008, 0.0863], ["Ge", 0.7572, 0.7432, 0.0865], ["Ge", 0.1327, 0.3716, 0.0461], ["Ge", 0.3712, 0.1215, 0.0489], ["Ge", 0.1267, 0.8821, 0.0455], ["Ge", 0.3844, 0.631, 0.0398], ["Ge", 0.6295, 0.375, 0.0434], ["Ge", 0.879, 0.1271, 0.0357], ["Ge", 0.6364, 0.8738, 0.0443], ["Ge", 0.8798, 0.6191, 0.0386], ["Ge", 0.0381, 0.2395, 0.9979], ["Ge", 0.2342, 0.0243, 0.0031], ["Ge", 0.9983, 0.7692, 0.0018], ["Ge", 0.2841, 0.4691, 0.0039], ["Ge", 0.4903, 0.2494, 0.0084], ["Ge", 0.7754, 0.9664, 0.9955], ["Ge", 0.5389, 0.7353, 0.9992], ["Ge", 0.7317, 0.5087, 0.9957], ["O", 0.7112, 0.058, 0.6168], ["O", 0.9861, 0.9643, 0.6278], ["O", 0.4688, 0.77, 0.6337], ["Ga", 0.7234, 0.4783, 0.571], ["O", 0.8389, 0.2751, 0.4606], ["O", 0.3261, 0.9697, 0.9653], ["O", 0.9539, 0.105, 0.7455], ["Ga", 0.9993, 0.5591, 0.6758], ["O", 0.6883, 0.1032, 0.7389], ["Ga", 0.5138, 0.1302, 0.9194], ["O", 0.131, 0.5123, 0.6479], ["O", 0.4949, 0.5887, 0.4732], ["O", 0.6043, 0.6132, 0.5624], ["Ta", 0.968, 0.2817, 0.6625], ["Ga", 0.0602, 0.4313, 0.7648], ["Ga", 0.298, 0.7534, 0.8408], ["O", 0.1401, 0.7115, 0.8542], ["O", 0.016, 0.3342, 0.9558], ["Ga", 0.2414, 0.9756, 0.6846], ["O", 0.4972, 0.9713, 0.4893], ["O", 0.6688, 0.8284, 0.8743], ["Ga", 0.0324, 0.7737, 0.8166], ["O", 0.3961, 0.4366, 0.8615], ["Ga", 0.4684, 0.8171, 0.6885], ["Ga", 0.5952, 0.7397, 0.5973], ["Ta", 0.418, 0.9657, 0.5418], ["O", 0.0851, 0.2775, 0.7976], ["Ta", 0.1666, 0.2383, 0.8459], ["Ga", 0.6008, 0.0095, 0.7739], ["O", 0.2879, 0.0411, 0.5207], ["O", 0.3178, 0.5899, 0.6086], ["O", 0.6318, 0.6206, 0.9815], ["O", 0.0297, 0.3306, 0.7195], ["O", 0.6404, 0.4161, 0.8413], ["Ga", 0.3283, 0.4129, 0.7503], ["O", 0.8505, 0.9855, 0.5471], ["O", 0.6916, 0.4614, 0.5129], ["Ta", 0.6921, 0.0501, 0.6792], ["Ga", 0.6197, 0.6076, 0.506], ["Ga", 0.9706, 0.06, 0.5825], ["O", 0.2536, 0.4851, 0.9484], ["O", 0.9179, 0.4677, 0.795], ["Ga", 0.9739, 0.0098, 0.6913], ["Ga", 0.8272, 0.3877, 0.4973], ["O", 0.2613, 0.2627, 0.7423], ["O", 0.8845, 0.7172, 0.805], ["Ta", 0.3819, 0.3859, 0.9164], ["O", 0.3682, 0.3758, 0.4559], ["Ga", 0.1603, 0.562, 0.5945], ["Ga", 0.3715, 0.1468, 0.7337], ["O", 0.2427, 0.7981, 0.486], ["O", 0.7162, 0.9743, 0.946], ["O", 0.1372, 0.1293, 0.9799], ["Ga", 0.0767, 0.8319, 0.6345], ["O", 0.3113, 0.9126, 0.8227], ["Ga", 0.3146, 0.7606, 0.6126], ["O", 0.3798, 0.2274, 0.9128], ["O", 0.0484, 0.9375, 0.8188], ["O", 0.3768, 0.4592, 0.6976], ["Ga", 0.4206, 0.0435, 0.8314], ["O", 0.934, 0.5083, 0.4822], ["O", 0.0924, 0.8849, 0.6952], ["Ga", 0.2865, 0.5372, 0.663], ["Ga", 0.1985, 0.7643, 0.7225], ["O", 0.8354, 0.375, 0.8764], ["O", 0.7438, 0.8149, 0.6061], ["O", 0.0532, 0.1726, 0.5508], ["Ga", 0.6383, 0.7246, 0.7583], ["O", 0.0923, 0.7227, 0.9624], ["Ga", 0.7934, 0.8933, 0.9054], ["Ga", 0.141, 0.0995, 0.5102], ["Ga", 0.6762, 0.3653, 0.898], ["O", 0.1732, 0.227, 0.4772], ["O", 0.573, 0.9422, 0.6879], ["O", 0.396, 0.309, 0.6315], ["O", 0.5154, 0.809, 0.9535], ["O", 0.8498, 0.5952, 0.5717], ["O", 0.6713, 0.3659, 0.6049], ["O", 0.9012, 0.4369, 0.6626], ["O", 0.008, 0.745, 0.519], ["O", 0.3677, 0.7851, 0.8911], ["O", 0.6462, 0.6333, 0.8056], ["Ga", 0.4919, 0.3454, 0.6733], ["O", 0.8123, 0.2029, 0.6769], ["Ga", 0.5321, 0.7645, 0.901], ["O", 0.3347, 0.8661, 0.7159], ["O", 0.9655, 0.7032, 0.6487], ["O", 0.2347, 0.8931, 0.6341], ["O", 0.0217, 0.5588, 0.9093], ["O", 0.3859, 0.3557, 0.9854], ["O", 0.5951, 0.0628, 0.8279], ["Ga", 0.3067, 0.9259, 0.9127], ["O", 0.4764, 0.4441, 0.7778], ["O", 0.2056, 0.4918, 0.7717], ["O", 0.0715, 0.139, 0.6803], ["Ga", 0.7165, 0.9473, 0.5758], ["O", 0.443, 0.0486, 0.7715], ["O", 0.745, 0.3392, 0.7627], ["O", 0.3938, 0.6517, 0.8141], ["O", 0.8232, 0.9574, 0.6892], ["O", 0.2023, 0.0473, 0.7447], ["O", 0.8964, 0.2026, 0.6074], ["O", 0.8732, 0.8782, 0.4555], ["O", 0.0113, 0.5839, 0.7313], ["O", 0.94, 0.8285, 0.8883], ["O", 0.5396, 0.4051, 0.9264], ["Ta", 0.5047, 0.5373, 0.8322], ["O", 0.0788, 0.4883, 0.555], ["Ga", 0.8795, 0.5997, 0.7641], ["O", 0.8699, 0.3707, 0.5502], ["O", 0.7901, 0.636, 0.8882], ["Ga", 0.9488, 0.8997, 0.5115], ["Ga", 0.7324, 0.229, 0.6211], ["Ga", 0.795, 0.3712, 0.8195], ["Ga", 0.1677, 0.8099, 0.5364], ["Ga", 0.832, 0.6873, 0.6181], ["O", 0.8886, 0.8635, 0.9793], ["O", 0.247, 0.6847, 0.6797], ["Ga", 0.0729, 0.7455, 0.9077], ["O", 0.7261, 0.7153, 0.4862], ["O", 0.5737, 0.8792, 0.5611], ["O", 0.3011, 0.1598, 0.8306], ["O", 0.3321, 0.8274, 0.5592], ["O", 0.6929, 0.6215, 0.6376], ["Ga", 0.7306, 0.1174, 0.8547], ["O", 0.1263, 0.6113, 0.4519], ["O", 0.4416, 0.0662, 0.5861], ["Ga", 0.6551, 0.5835, 0.6888], ["O", 0.6471, 0.2009, 0.8944], ["O", 0.0257, 0.0193, 0.477], ["O", 0.1901, 0.359, 0.8853], ["Ga", 0.1066, 0.4345, 0.9265], ["O", 0.4881, 0.2613, 0.7252], ["O", 0.3532, 0.0911, 0.6786], ["O", 0.586, 0.1884, 0.6566], ["O", 0.1392, 0.7289, 0.5893], ["O", 0.5412, 0.6167, 0.8805], ["Ga", 0.0156, 0.9815, 0.8733], ["O", 0.757, 0.6358, 0.7306], ["O", 0.5433, 0.6911, 0.7137], ["Ga", 0.7462, 0.7086, 0.843], ["O", 0.0772, 0.314, 0.6215], ["Ga", 0.8192, 0.1849, 0.7592], ["O", 0.0815, 0.9475, 0.5462], ["Ga", 0.9673, 0.5918, 0.5312], ["Ga", 0.1043, 0.1895, 0.7398], ["Ga", 0.0083, 0.3192, 0.5709], ["O", 0.1533, 0.7852, 0.7746], ["Ga", 0.1882, 0.9476, 0.7882], ["O", 0.1466, 0.9085, 0.9029], ["Ga", 0.5932, 0.363, 0.7491], ["O", 0.5532, 0.1552, 0.9724], ["O", 0.6143, 0.4327, 0.6966], ["Ga", 0.4331, 0.1548, 0.6319], ["O", 0.8473, 0.0228, 0.8753], ["O", 0.7722, 0.4469, 0.9474], ["Ga", 0.8691, 0.5121, 0.9052], ["O", 0.663, 0.8664, 0.7773], ["O", 0.8144, 0.2029, 0.8168], ["O", 0.4367, 0.0135, 0.8891], ["O", 0.0753, 0.1332, 0.8724], ["O", 0.634, 0.1326, 0.4535]]}, "definitions": "The barrier for holes is the channel's valence edge less the insulator's, and that for electrons is the insulator's conduction edge less the channel's. By our own rule, the glass's valence edge passes over one filled level for every 20 anions, which in oxides usually puts it 0.2 to 0.7 eV under the highest, and with nitrogen can put it further. Its conduction edge passes over up to as many empty levels that are spread over fewer than ten atoms.", "run_times": ["r²SCAN and HSE06 on the channel's crystal in our DFT code (8 atoms): 44 s on 16 vCPUs (Intel Xeon).", "melt, quench and vibrations of the glass with PET-MAD, 6 runs (120 atoms): 2,611 to 5,065 s each on 4 vCPUs (AMD EPYC).", "r²SCAN relaxation of the glass in our DFT code, 6 runs (120 atoms): 136 to 478 s each on 16 vCPUs (AMD EPYC, Intel Xeon).", "levels of the glass in our DFT code, once with HSE06 and twice with dielectric-dependent PBE0, 6 runs (120 atoms): 366 to 683 s each on 16 vCPUs (AMD EPYC).", "melt and quench of the insulator on the channel with PET-MAD, 10 runs (250 atoms): 560 to 2,364 s each on 16 vCPUs (AMD EPYC, Intel Xeon).", "r²SCAN relaxation of the stack in our DFT code, 10 runs (250 atoms): 265 to 621 s each on 16 vCPUs (AMD EPYC, Intel Xeon)."]}